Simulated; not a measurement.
{"formula": "CsOsO4", "space_group": "I4_1/a", "property": "Bader charges", "method": {"name": "r²SCAN, with Bader's analysis of the density", "program": "our DFT code", "known_error": "In our tests on over 100 crystals, our DFT code's and VASP's mean charges of an element differed by 0.01 e in the median, and by about 0.3 e at most, in perchlorates, where our DFT code's match a calculation with all the electrons."}, "notes": ["A Bader charge is not an oxidation state: in a salt it's usually smaller, and in an alloy it also counts how the atoms share the space.", "Our own script averages the atoms' charges, and gives any maximum of the density on a bond between two like atoms of a non-metal or metalloid to those atoms.", "The values leave out spin–orbit coupling.", "The remaining notes are on the crystal's structure and ground state.", "r²SCAN can choose the wrong magnetic order, or give one to a crystal that really has none."], "caution": "The crystal's structure or ground state is in some doubt; see the notes after the results.", "values": {"mean_charges_e": {"Cs": 0.93, "Os": 2.59, "O": -0.88}, "mean_basin_volumes_Å3": {"Cs": 36.1, "Os": 13.9, "O": 19.5}}, "structure": {"origin_choice": 2, "cell": {"a": 6.109, "c": 13.887}, "sites": [["Cs", "4a", 0, 0.25, 0.125], ["Os", "4b", 0, 0.25, 0.625], ["O", "16f", 0.0898, 0.0222, 0.6892]], "relaxed_in": "r²SCAN", "starting_structure": "a calculated one, made by putting other elements into a structure from the Materials Project or the Crystallography Open Database and relaxing it with the learned potential PET-OMat"}, "ground_state": {"method": "r²SCAN", "program": "our DFT code", "energy_above_hull_meV_per_atom": 0, "magnetic_order": "antiferromagnetic"}, "notes_on_the_results": {"notes": ["The remaining notes are on the crystal's structure and ground state.", "Where a spin is spread over several atoms, as here, the gap in r²SCAN was typically about half of HSE06's in our tests."]}, "run_times": {"this_property": ["Our DFT code, r²SCAN single point with Bader charges (12 atoms, 144 k-points, spin-polarised): 1.7 min on 4 vCPUs (Intel Xeon)."]}}